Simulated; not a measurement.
{"formula": "Mn3(BO3)2", "space_group": "Pnnm", "property": "surface energy and band edges", "of": {"face": "(0 0 1)", "termination": "Mn, with 2 O at 0.45 Å beneath it as cut"}, "method": {"name": "r²SCAN+U (U = 1.7 eV on Mn) on a slab, with HSE06 for the band edges that are marked so", "program": "dft", "known_error": "Magnets with a gap are untested, and on ten faces of other crystals ionisation energies were on average 0.8 eV too low in r²SCAN and 0.4 eV off in HSE06, and up to 1.7 and 1.1 too low. No slab in those tests had a U."}, "notes": ["The slab was started in the crystal's magnetic order, and no other was tried at the face.", "The band edges are the crystal's own, and leave out the face's states in the gap.", "The moments are sizes, for each element's outermost atoms, however deep those lie. Each is within a sphere whose radius is about 0.4 of its atom's shortest bond, so a change in that bond at the face changes the value by that alone.", "The cut breaks 15.1 Mn–O (2.15 Å) bonds per nm², for the two new faces together.", "With a U, the d or f electrons at a face may have several states, and no other was sought.", "The slab is bare and stoichiometric. A learned potential (PET-OMat) chose its cut and starting positions, from which r²SCAN+U relaxed it, with its middle held. A reconstruction may have been missed.", "The remaining notes are on the crystal's structure and ground state.", "A non-collinear magnetic order, of which none was calculated, may be lower.", "In our tests on oxides of divalent Mn or Ni, the gap in r²SCAN with a U was mostly too narrow, by up to 1.8 eV.", "r²SCAN+U can choose the wrong magnetic order, or give one to a crystal that really has none."], "caution": "The crystal's structure or ground state is in some doubt; see the notes after the results.", "values": {"surface_energy_J_per_m2": 0.99, "ionisation_energy_eV": 4.78, "electron_affinity_eV": 1.56, "ionisation_energy_hse06_eV": 5.38, "electron_affinity_hse06_eV": 1.16, "gap_at_face_eV": 2.78, "empty_surface_states_below_conduction_bottom_eV": 0.45, "tensile_surface_stress_averaged_over_directions_N_per_m": -0.1, "outer_atoms_move_out_from_slab_middle_A": {"Mn": -0.27}, "moment_within_spheres_of_topmost_atoms_μB": {"Mn": 4.0}, "their_moment_within_spheres_in_the_crystal_μB": {"Mn": 4.25}}, "structure": {"cell": {"a": 4.657, "b": 5.686, "c": 8.696}, "sites": [["Mn", "2a", 0, 0, 0], ["Mn", "4f", 0, 0.5, 0.1882], ["B", "4g", 0.4606, 0.2573, 0], ["O", "4g", 0.2541, 0.682, 0], ["O", "8h", 0.1894, 0.7128, 0.3648]], "relaxed_in": "r²SCAN+U (U = 1.7 eV on Mn)", "starting_structure": "a measured one from the Crystallography Open Database", "slab": {"atoms": 66, "thickness_A": 26.1, "surface_cell": {"a": 4.66, "b": 5.69, "gamma": 90.0}}}, "ground_state": {"method": "r²SCAN+U", "program": "dft", "energy_above_hull_meV_per_atom": 0, "magnetic_order": "antiferromagnetic", "kind_of_order_is_decided_in_this_method": false}, "notes_on_the_results": {"notes": ["The remaining notes are on the crystal's structure and ground state.", "The magnetic order is undecided, since the lowest states are too close to rank with confidence.", "The gap depends on the order: in r²SCAN+U and on the same k-points, another state, with a net moment of 5.0 μB per formula unit, has a gap that is 0.18 eV narrower."]}, "run_times": {"this_property": ["The learned potential PET-OMat, first guess at the structure, which DFT may not use (22 atoms): 15 s on 4 vCPUs (Intel Xeon).", "The learned potential PET-OMat, screening and relaxations of candidate slabs, 4 runs: from 72 s (at most 96 atoms, 1 face) to 7.9 min (at most 96 atoms, 12 faces) on 16 vCPUs, summing to 18 min.", "r²SCAN+U relaxation in a fixed cell (66 atoms, 8 k-points, spin-polarised, cell with vacuum, 5 steps): 91 s on 16 vCPUs (AMD EPYC).", "r²SCAN+U single point, 2 runs (spin-polarised): 30 s (22 atoms, 60 k-points) and 5.7 min (66 atoms, 10 k-points, cell with vacuum) on 4 vCPUs.", "r²SCAN+U relaxation in a fixed cell, 5 runs (spin-polarised, cell with vacuum): from 42 s (44 atoms, 12 k-points, 5 steps) to 2.8 min (132 atoms, 4 k-points, 7 steps) on 16 vCPUs (AMD EPYC), summing to 7.9 min.", "r²SCAN+U single point, 10 runs (spin-polarised): from 11 s (22 atoms, 60 k-points) to 3.4 min (132 atoms, 9 k-points, cell with vacuum) on 16 vCPUs (AMD EPYC), summing to 11 min.", "r²SCAN+U single point with band energies, 3 runs (spin-polarised, cell with vacuum): from 2.4 min (66 atoms, 20 k-points, bands at 38 k-points) to 9.3 min (132 atoms, 9 k-points, bands at 17 k-points) on 16 vCPUs (AMD EPYC), summing to 16 min.", "r²SCAN+U single point with band energies, 2 runs (22 atoms, bands at 1 k-point, spin-polarised): 18 s (24 k-points) and 21 s (32 k-points) on 4 vCPUs (AMD EPYC).", "HSE06 single point with band energies (22 atoms, 24 k-points, bands at 2 k-points, spin-polarised): 40 s on 16 vCPUs (AMD EPYC).", "HSE06 single point, 3 runs (spin-polarised, cell with vacuum): from 1.7 min (44 atoms, 9 k-points) to 5.3 min (88 atoms, 4 k-points) on 16 vCPUs (AMD EPYC), summing to 10 min.", "Together these used 18 vCPU-hours.", "These runs were for 3 cuts of its faces together."]}}